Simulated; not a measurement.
{"material": "amorphous Ge₀.₇Si₀.₃O₂ on monolayer WS₂", "family": "amorphous insulators on monolayer channels", "design": {"channel": "WS2", "host": "Ge", "guest": "Si", "share": 0.3, "nitrogen": 0}, "what": "one cell of amorphous Ge₀.₇Si₀.₃O₂", "formula": "Ge26O74Si11", "method": "Quenched from the melt with the learned potential PET-MAD, which also gave the vibrations, and relaxed with its cell in r²SCAN (our DFT code). The gap with vibrations is from one snapshot, so its difference from the gap at rest is noisy. A gap is at Γ. It passes over one filled level for every 20 anions, and up to as many empty ones that are spread over fewer than ten atoms. The optical permittivity is from r²SCAN in VASP.", "check_against_measurements": {"summary": "This method failed its check, against 20 barriers for holes by photoemission on MoS₂ and WS₂ of one or more layers. A change of insulator was 1.31 eV off (root mean square), where 0.5 was allowed and predicting no change gives 1.28. The values were 1.0 eV off, and the worst, one each of TiO₂ and ZnO, 2.5 eV. Three changes of channel on silica were 0.95 eV off, against 0.57. Six conduction edges by internal photoemission were from 0.4 eV too low to 1.4 eV too high. These figures are from before hydrogen was tethered to the anions in the melt. The channel's gap, which the barrier for electrons subtracts, is unchecked, as are the density, the permittivity and the bonds.", "properties": {}}, "caveats": ["By our own rule, a cell is partly crystallised if its cations' strongest Bragg peak is over half a perfect crystal's. Glassy ones have 0.15 to 0.4 of it, and some lie between.", "The hybrid's gaps of these glasses can miss those of real films by about 2 eV either way. Silica's is 9.9 eV against a measured 8.9 (Afanas'ev and Stesmans, 2000)."], "quench_ps": 14.4, "partly_crystallised": false, "density_g_cm3": 3.0, "optical_permittivity_zz": 2.335, "gap_ev": {"r2scan": 3.694, "hse06": 4.901, "dielectric_dependent_pbe0": 7.605, "dielectric_dependent_pbe0_with_vibrations": 7.521}, "cations": {"Ge": {"anions_around": 4.077, "median_bond_angstrom": 1.748}, "Si": {"anions_around": 4.091, "median_bond_angstrom": 1.622}}, "largest_force_left_ev_angstrom": 0.054, "structure_from_learned_potential": {"lattice_angstrom": [[12.304, 0.0, 0.0], [0.0, 12.304, 0.0], [0.0, 0.0, 12.304]], "sites_fractional": [["Ge", 0.3872, 0.1847, 0.7479], ["O", 0.0909, 0.2391, 0.9785], ["Si", 0.1184, 0.1633, 0.0839], ["O", 0.6266, 0.3112, 0.6055], ["O", 0.7894, 0.4296, 0.716], ["Ge", 0.1547, 0.8638, 0.8829], ["Ge", 0.2846, 0.2917, 0.1924], ["O", 0.976, 0.3579, 0.6149], ["O", 0.6879, 0.0144, 0.0638], ["O", 0.9753, 0.1101, 0.8626], ["O", 0.5087, 0.9525, 0.617], ["Ge", 0.3221, 0.4195, 0.6284], ["Si", 0.3894, 0.9982, 0.5797], ["O", 0.6299, 0.3242, 0.8381], ["O", 0.1845, 0.4131, 0.6544], ["O", 0.1355, 0.2254, 0.5182], ["O", 0.8987, 0.9356, 0.9704], ["O", 0.1493, 0.2468, 0.1806], ["O", 0.0305, 0.0175, 0.5505], ["Ge", 0.5517, 0.6018, 0.4484], ["O", 0.7513, 0.0745, 0.3483], ["O", 0.5189, 0.1494, 0.7854], ["Ge", 0.9898, 0.9488, 0.0854], ["Ge", 0.0465, 0.7021, 0.0488], ["O", 0.9478, 0.3219, 0.8442], ["O", 0.1334, 0.7336, 0.9365], ["O", 0.5691, 0.1181, 0.2327], ["O", 0.3759, 0.2486, 0.0904], ["O", 0.9795, 0.1281, 0.3562], ["O", 0.1932, 0.0558, 0.3852], ["Ge", 0.7413, 0.9139, 0.1446], ["Si", 0.6096, 0.1976, 0.867], ["O", 0.0353, 0.8204, 0.131], ["O", 0.7301, 0.2302, 0.1746], ["O", 0.8602, 0.9831, 0.7675], ["Ge", 0.8289, 0.8466, 0.7135], ["Ge", 0.5496, 0.7265, 0.9028], ["O", 0.2869, 0.9005, 0.8475], ["Si", 0.9897, 0.896, 0.5137], ["O", 0.846, 0.1936, 0.685], ["O", 0.225, 0.0926, 0.0542], ["O", 0.7553, 0.797, 0.068], ["Si", 0.6378, 0.9375, 0.6074], ["Ge", 0.6414, 0.3412, 0.4654], ["O", 0.4807, 0.6844, 0.7877], ["O", 0.5601, 0.2535, 0.3887], ["Ge", 0.3084, 0.5761, 0.4269], ["Ge", 0.6767, 0.1988, 0.3109], ["Ge", 0.8081, 0.7379, 0.95], ["Si", 0.3891, 0.9078, 0.9359], ["O", 0.4344, 0.6049, 0.3659], ["Ge", 0.8808, 0.0287, 0.3306], ["O", 0.328, 0.2385, 0.3172], ["O", 0.6227, 0.482, 0.4576], ["Si", 0.4872, 0.5923, 0.6958], ["Ge", 0.6368, 0.141, 0.1113], ["Ge", 0.6523, 0.3933, 0.7171], ["O", 0.6751, 0.8728, 0.2592], ["Ge", 0.3265, 0.1024, 0.3565], ["O", 0.2669, 0.674, 0.522], ["O", 0.0894, 0.9638, 0.9655], ["O", 0.4552, 0.7944, 0.1998], ["O", 0.7026, 0.0476, 0.6408], ["O", 0.0972, 0.5901, 0.1215], ["O", 0.2801, 0.4315, 0.1743], ["O", 0.92, 0.9115, 0.4019], ["O", 0.5754, 0.1918, 0.9932], ["O", 0.0938, 0.8183, 0.4955], ["O", 0.3405, 0.8299, 0.0308], ["O", 0.3032, 0.8996, 0.5634], ["O", 0.4164, 0.0301, 0.9742], ["O", 0.3876, 0.2984, 0.6627], ["O", 0.3647, 0.0083, 0.2552], ["Si", 0.0366, 0.2257, 0.8608], ["O", 0.6887, 0.8455, 0.6924], ["O", 0.9171, 0.661, 0.0028], ["Si", 0.9737, 0.9801, 0.8659], ["O", 0.7186, 0.1257, 0.8445], ["O", 0.4856, 0.868, 0.4016], ["O", 0.5072, 0.6457, 0.5769], ["O", 0.3119, 0.6468, 0.1338], ["O", 0.508, 0.8636, 0.8984], ["O", 0.3179, 0.2097, 0.8696], ["O", 0.6816, 0.9023, 0.4894], ["O", 0.644, 0.6944, 0.3942], ["O", 0.5877, 0.5153, 0.7259], ["O", 0.7576, 0.2946, 0.3972], ["O", 0.3734, 0.5266, 0.7035], ["O", 0.8743, 0.9613, 0.1927], ["Ge", 0.3912, 0.8753, 0.2962], ["Ge", 0.6219, 0.8336, 0.3817], ["O", 0.0242, 0.0815, 0.1258], ["O", 0.2699, 0.8178, 0.3444], ["O", 0.3393, 0.0724, 0.6775], ["O", 0.9093, 0.8356, 0.6], ["Ge", 0.8842, 0.3278, 0.717], ["O", 0.8688, 0.7674, 0.8217], ["Ge", 0.2194, 0.5582, 0.1896], ["Ge", 0.3415, 0.148, 0.9962], ["Si", 0.4008, 0.7326, 0.0972], ["Ge", 0.0826, 0.1105, 0.4539], ["O", 0.0517, 0.9023, 0.7865], ["O", 0.3352, 0.4506, 0.49], ["O", 0.4018, 0.076, 0.4737], ["O", 0.685, 0.6856, 0.8975], ["Ge", 0.1033, 0.3004, 0.6335], ["O", 0.4935, 0.6751, 0.0233], ["O", 0.1149, 0.2235, 0.7538], ["Si", 0.7809, 0.0929, 0.7348], ["Ge", 0.2339, 0.8068, 0.4821], ["O", 0.2039, 0.574, 0.33]]}, "structure_after_r2scan": {"lattice_angstrom": [[12.408, 0.242, -0.05], [0.242, 12.372, 0.17], [-0.05, 0.17, 12.196]], "sites_fractional": [["Ge", 0.3862, 0.1807, 0.7478], ["O", 0.0824, 0.2381, 0.9752], ["Si", 0.1173, 0.1618, 0.0816], ["O", 0.601, 0.3203, 0.6045], ["O", 0.7835, 0.4246, 0.69], ["Ge", 0.1544, 0.861, 0.8823], ["Ge", 0.2813, 0.2872, 0.192], ["O", 0.9754, 0.3532, 0.601], ["O", 0.6828, 0.0174, 0.0692], ["O", 0.9877, 0.1124, 0.8408], ["O", 0.5107, 0.9473, 0.6215], ["Ge", 0.3236, 0.4175, 0.623], ["Si", 0.3895, 0.9929, 0.5875], ["O", 0.638, 0.3211, 0.8366], ["O", 0.1831, 0.4213, 0.6263], ["O", 0.1365, 0.2208, 0.5155], ["O", 0.8994, 0.9548, 0.9677], ["O", 0.1492, 0.2436, 0.1766], ["O", 0.0287, 0.0198, 0.5537], ["Ge", 0.5543, 0.6071, 0.4557], ["O", 0.7498, 0.074, 0.3436], ["O", 0.5215, 0.1561, 0.7803], ["Ge", 0.9897, 0.9526, 0.0835], ["Ge", 0.0455, 0.7026, 0.0502], ["O", 0.9425, 0.3207, 0.8309], ["O", 0.1327, 0.7324, 0.9389], ["O", 0.5645, 0.119, 0.238], ["O", 0.3735, 0.238, 0.0939], ["O", 0.975, 0.1319, 0.3554], ["O", 0.1889, 0.0516, 0.3871], ["Ge", 0.7449, 0.9161, 0.148], ["Si", 0.6102, 0.1971, 0.8655], ["O", 0.0309, 0.8205, 0.1292], ["O", 0.7173, 0.2342, 0.1752], ["O", 0.8623, 0.9871, 0.7628], ["Ge", 0.8344, 0.8505, 0.7164], ["Ge", 0.5492, 0.7209, 0.9047], ["O", 0.2836, 0.8973, 0.8445], ["Si", 0.9935, 0.8991, 0.518], ["O", 0.8354, 0.1949, 0.6761], ["O", 0.2233, 0.0906, 0.048], ["O", 0.7609, 0.8062, 0.0646], ["Si", 0.6392, 0.9404, 0.6098], ["Ge", 0.6307, 0.3451, 0.464], ["O", 0.4714, 0.6727, 0.7986], ["O", 0.5509, 0.2699, 0.3781], ["Ge", 0.3183, 0.5826, 0.4277], ["Ge", 0.6687, 0.2008, 0.3132], ["Ge", 0.8074, 0.7346, 0.9532], ["Si", 0.3862, 0.9032, 0.9318], ["O", 0.4407, 0.6186, 0.3677], ["Ge", 0.8813, 0.0325, 0.3297], ["O", 0.3203, 0.2349, 0.3216], ["O", 0.6287, 0.4868, 0.4537], ["Si", 0.4838, 0.5845, 0.7045], ["Ge", 0.6295, 0.1431, 0.1147], ["Ge", 0.6501, 0.3925, 0.7132], ["O", 0.6855, 0.8613, 0.2619], ["Ge", 0.3194, 0.0986, 0.3608], ["O", 0.2702, 0.6727, 0.5265], ["O", 0.0899, 0.9618, 0.9636], ["O", 0.4537, 0.7936, 0.2025], ["O", 0.696, 0.0514, 0.6413], ["O", 0.1029, 0.5929, 0.1263], ["O", 0.2778, 0.4263, 0.1714], ["O", 0.9256, 0.9154, 0.4032], ["O", 0.5693, 0.1903, 0.9906], ["O", 0.1, 0.8224, 0.5032], ["O", 0.3412, 0.8252, 0.029], ["O", 0.308, 0.8948, 0.5719], ["O", 0.4134, 0.0237, 0.969], ["O", 0.367, 0.2844, 0.6499], ["O", 0.361, 0.0093, 0.2575], ["Si", 0.0383, 0.2292, 0.8522], ["O", 0.6956, 0.8484, 0.6952], ["O", 0.9185, 0.6577, 0.0088], ["Si", 0.9775, 0.9851, 0.8615], ["O", 0.7191, 0.1225, 0.8454], ["O", 0.4898, 0.8715, 0.4018], ["O", 0.4994, 0.6396, 0.5839], ["O", 0.3214, 0.6403, 0.1359], ["O", 0.5041, 0.8575, 0.8923], ["O", 0.3221, 0.2129, 0.8703], ["O", 0.6827, 0.911, 0.4899], ["O", 0.6486, 0.7001, 0.4161], ["O", 0.5929, 0.517, 0.7368], ["O", 0.7477, 0.2835, 0.4088], ["O", 0.3796, 0.5084, 0.7113], ["O", 0.8754, 0.9658, 0.192], ["Ge", 0.3923, 0.8753, 0.2986], ["Ge", 0.6266, 0.8375, 0.3867], ["O", 0.0285, 0.0797, 0.1276], ["O", 0.2749, 0.8192, 0.3505], ["O", 0.3431, 0.0637, 0.6887], ["O", 0.9144, 0.8373, 0.6032], ["Ge", 0.8821, 0.3242, 0.7009], ["O", 0.8717, 0.7724, 0.8298], ["Ge", 0.2264, 0.557, 0.1905], ["Ge", 0.3408, 0.1433, 0.9964], ["Si", 0.4044, 0.7294, 0.101], ["Ge", 0.0791, 0.1108, 0.454], ["O", 0.0511, 0.9008, 0.7847], ["O", 0.3567, 0.4568, 0.4894], ["O", 0.3953, 0.0727, 0.4799], ["O", 0.6868, 0.6845, 0.9004], ["Ge", 0.1076, 0.3063, 0.6237], ["O", 0.5018, 0.6745, 0.0315], ["O", 0.125, 0.2407, 0.7529], ["Si", 0.7772, 0.0947, 0.7318], ["Ge", 0.2385, 0.8081, 0.489], ["O", 0.2147, 0.5735, 0.3313]]}, "run_times": ["r²SCAN and HSE06 on the channel in our DFT code, 2 runs (3 to 12 atoms): 22 to 28 s each on 16 vCPUs (AMD EPYC, Intel Xeon).", "melt, quench and vibrations of the glass with PET-MAD, 6 runs (111 atoms): 1,515 to 1,641 s each on 4 vCPUs (AMD EPYC).", "r²SCAN relaxation of the glass in our DFT code, 6 runs (111 atoms): 100 to 684 s each on 16 vCPUs (AMD EPYC).", "levels of the glass in our DFT code, once with HSE06 and twice with dielectric-dependent PBE0, 6 runs (111 atoms): 326 to 715 s each on 16 vCPUs (AMD EPYC, Intel Xeon).", "melt and quench of the film with PET-MAD, 16 runs (141 atoms): 900 to 4,262 s each on 4 vCPUs (AMD EPYC, Intel Xeon).", "relaxation of the sheet on the film with PET-MAD and D3, 16 runs (177 atoms): 357 to 1,102 s each on 4 vCPUs (AMD EPYC, Intel Xeon).", "r²SCAN+rVV10 relaxation of the stack in our DFT code, 16 runs (177 atoms): 71 to 198 s each on 16 vCPUs (AMD EPYC, Intel Xeon)."]}